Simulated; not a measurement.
{"formula": "LaCo2", "space_group": "P6/mmm", "property": "relaxed structure and formation energy", "method": {"name": "r²SCAN", "program": "dft", "known_error": "On magnetic metals in our tests, it missed measured formation enthalpies by 0.08 eV per atom and volumes by 2% on average. Its competing phases and elements may have used any of our builds. Put on one zero, their energies agreed within 0.13 meV per atom in nine of ten, but about one magnetic run in fifty ended in another state."}, "notes": ["A learned potential took the relaxation's first steps, and DFT finished it. No distortion of lower symmetry was looked for, except any that an order of spins or orbitals brings, so the crystal may be unstable against one.", "The hull is built from a list of measured and predicted phases of these elements, in the same method. Most of those were relaxed by a learned potential and then loosely by DFT, which in a few left the potential's cell as it was.", "In our tests the cohesive energies of 22 transition metals missed by 0.4 eV per atom on average, and a compound carries its elements' errors in proportion.", "The states at the Fermi level are averaged over about 0.1 eV.", "The formation energy is relative to double hcp La and ferromagnetic fcc Co (lower in r²SCAN than its usual form).", "r²SCAN puts the magnetic metals Cr, Fe and Co too low in energy beside many of their compounds, so one that has been made can seem unstable, most of all where that element is among its competing phases. In our tests, the formation energies of CoSb, Co₂P, Zr₂Co, HfCo₂, FeGe, FeSi and Cr₃Si lay about 0.1 to 0.2 eV per atom above measured ones, but those of Pt's alloys with Cr or Fe (CrPt₃, FePt, FePt₃ and Fe₃Pt) lay about as far below.", "r²SCAN can give a metal moments that are too large, or that the real one lacks, and can choose the wrong order."], "values": {"formation_energy_eV_per_atom": 0.005, "energy_above_hull_meV_per_atom": 52, "cohesive_energy_eV_per_atom": 4.46, "band_gap_eV": 0.0, "states_at_fermi_level_per_eV_per_atom": 0.28, "unenhanced_sommerfeld_coefficient_mJ_per_K2_per_mol_of_atoms": 0.65, "density_g_per_cm3": 7.19, "volume_Å3_per_atom": 19.75, "magnetic_order": "antiferromagnetic", "kind_of_order_is_decided_in_this_method": true, "net_moment_μB_per_formula_unit": 0.0, "dimensions_of_bonding": 3, "is_polar": false, "nearest_neighbours_Å": {"Co–Co": 2.29, "La–Co": 3.16}, "neighbours": {"La": "12 Co at 3.16 Å and 6 La at 3.97 Å", "Co": "3 Co at 2.29 Å and 6 La at 3.16 Å"}, "lowest_mixture_of_other_formulas": [{"formula": "LaCo3", "space_group": "R-3m", "share_of_atoms": 0.667, "formation_energy_eV_per_atom": -0.036, "structure_is_from": "Alexandria"}, {"formula": "LaCo", "space_group": "P6_3/mmc", "share_of_atoms": 0.333, "formation_energy_eV_per_atom": -0.07, "structure_is_from": "our own calculations"}], "energy_above_that_mixture_meV_per_atom": 52}, "structure": {"cell": {"a": 3.971, "c": 4.34}, "sites": [["La", "1a", 0, 0, 0], ["Co", "2d", "1/3", "2/3", 0.5]], "relaxed_in": "r²SCAN", "before_relaxation": {"source": "a calculated one from the Alexandria database", "space_group": "P6/mmm", "cell": {"a": 3.938, "c": 4.283}, "sites": [["La", "1a", 0, 0, 0], ["Co", "2d", "1/3", "2/3", 0.5]]}}, "notes_on_the_results": {"notes": ["Learned potentials relaxed some other structures of this formula and put them higher, and DFT didn't calculate them. The nearest is in space group Fd-3m, and is estimated to lie about 85 meV per atom higher.", "The relaxed crystal is itself among the listed phases, one from Alexandria.", "It has no gap, as the valence and conduction bands overlap, by at least 0.36 eV."]}, "run_times": {"relaxation_and_ground_state": ["The learned potential PET-OMat, first guess at the structure, which DFT may not use (3 atoms): 8 s on 4 vCPUs (Intel Xeon).", "r²SCAN single point, 11 runs: from 4 s (3 atoms, 6×6×6 k-mesh, spin-polarised) to 19 s (6 atoms, 882 k-points, spin-polarised) on 4 vCPUs, summing to 1.8 min.", "r²SCAN relaxation, 3 runs (spin-polarised): from 11 s (3 atoms, 900 k-points, 6 steps) to 31 s (3 atoms, 4,335 k-points, 5 steps) on 4 vCPUs, summing to 64 s.", "r²SCAN relaxation (6 atoms, 500 k-points, spin-polarised, 4 steps): 6 s on 16 vCPUs (AMD EPYC).", "r²SCAN single point (3 atoms, 900 k-points, spin-polarised, light settings): 32 s on 4 vCPUs (AMD EPYC 9R45).", "r²SCAN single point with band energies, 2 runs (6 atoms, 882 k-points, spin-polarised): 18 s (bands at 43 k-points) and 36 s (bands at 185 k-points) on 4 vCPUs (Intel Xeon 6975P-C).", "r²SCAN single point with band energies, 2 runs (6 atoms, 882 k-points, spin-polarised): 6 s (bands at 14 k-points) and 13 s (bands at 500 k-points) on 16 vCPUs (AMD EPYC).", "Together these used 24 vCPU-minutes."]}}